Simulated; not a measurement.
{"formula": "CuFeO2", "space_group": "R-3m", "property": "relaxed structure and ground state", "method": {"name": "LDA", "program": "dft", "in_general": "The crystal is relaxed with density functional theory in a plane-wave PAW code, using LDA, the local density approximation, with spin. DFT starts from a learned potential's guess (PET-MAD or PET-OMat) where that lies near the starting structure, and from the starting structure too where the guess goes far. A few collinear magnetic orders are tried wherever a moment survives, and the relaxation keeps the starting symmetry unless such an order lowers it. All this is at 0 K, for perfectly ordered crystals, without zero-point energy, spin–orbit coupling, a Hubbard U or long-range dispersion forces.", "caveats": ["The ground state's runs didn't search the filling of the open d or f shell, so a state of lower energy, perhaps with a gap, may have been missed.", "Its PAW files were made for PBE, and in tests two programs' LDA formation energies typically differed by 0.01 eV per atom, and by 0.02 in oxides."]}, "caution": "Some of these results are doubtful; see the notes after them.", "structure": {"cell": {"a": 2.737, "c": 17.11}, "sites": [["Cu", "3a", 0, 0, 0], ["Fe", "3b", 0, 0, 0.5], ["O", "6c", 0, 0, 0.1066]], "relaxed_in": "LDA", "starting_structure": "a measured one from the Crystallography Open Database", "before_relaxation": {"space_group": "R-3m", "cell": {"a": 3.035, "c": 17.166}, "sites": [["Cu", "3a", 0, 0, 0], ["Fe", "3b", 0, 0, 0.5], ["O", "6c", 0, 0, 0.104]]}}, "values": {"volume_Å3_per_atom": 9.25, "density_g_per_cm3": 6.79, "formation_energy_eV_per_atom": -1.178, "band_gap_eV": 0.0, "magnetic_order": "ferromagnetic", "net_spin_moment_μB_per_formula_unit": 1.0, "largest_atomic_spin_moment_μB": 0.9}, "measured": ["Measured at an unlisted temperature: a = 3.035 Å and c = 17.166 Å (Solid State Sciences 5, 1239, 2003; COD 1533117). The relaxed volume is 18.9% smaller. In the measured cell, the relaxed fractional coordinates put every atom within 0.05 Å of its measured place."], "notes_on_the_results": {"notes": ["Relaxed CuFeO₂: space group R-3m, 4 atoms in the primitive cell, 9.25 Å³ per atom, 6.79 g/cm³", "Neighbours: Cu has 2 O at 1.82 Å (180° apart) and 6 Cu at 2.74 Å. Fe has 6 O at 1.89 Å [FeO₆ octahedron, angles 87 to 93°]. O has 1 Cu at 1.82 Å and 3 Fe at 1.89 Å. The shortest Fe–Fe distance is 2.74 Å and Cu–Fe 3.26 Å.", "Formation energy: −1.178 eV per atom, from fcc Cu (space group Fm-3m), hcp Fe (space group P6_3/mmc; LDA puts this form 160 meV per atom lower than bcc Fe) and O₂ molecules.", "Magnetism: ferromagnetic, with a net moment of 1.00 μB per formula unit (μ₀M = 0.315 T). The moments within atomic spheres, whose radii are about 0.4 of each atom's shortest bond and so grow with it, are Fe 0.90 μB.", "This is the lowest state found from 27 collinear starts. On the structure relaxed from parallel spins, rougher runs with fewer k-points give the states these energies in meV per Fe, by the share of Fe–Fe pairs that are opposed: parallel, 0; none at 2.74 Å and all at 5.92 Å, +5.5; 1/3 at 2.74 Å and 1/6 at 5.92 Å, +48; 1/3 at 2.74 Å and 5/6 at 5.92 Å, +50. With each relaxed and with the full k-points, the best other state lies 4.6 meV per Fe higher. The list leaves out further states, from +88 up.", "The Fe ions lie on a symmetry axis with their d level partly filled. Uniform strains that split it led to no clearly lower state, but no run started from a Jahn–Teller distortion that alternates from ion to ion. So LDA could have missed a gap that needs such a distortion, or an order of the orbitals or charges.", "Band gap (LDA): none, so it is a metal. The density of states at the Fermi level, averaged over about 0.1 eV, is 0.84 per eV per atom. Its spin polarisation is 100%, in favour of the minority spin. It is a half-metal: the majority spin has a gap of 0.58 eV, with the Fermi level 0.47 eV above the gap's lower edge."]}, "run_times": {"this_calculation": ["LDA single point, 30 runs: from 3 s (4 atoms, 784 k-points, spin-polarised, light settings) to 64 s (16 atoms, 200 k-points, spin-polarised, light settings) on 4 vCPUs, summing to 6.3 min.", "LDA single point, 6 runs (spin-polarised): from 9 s (16 atoms, 256 k-points, light settings) to 76 s (16 atoms, 1,600 k-points) on 16 vCPUs, summing to 2.9 min.", "LDA relaxation, 2 runs (4 atoms, 1,323 k-points, spin-polarised): 12 s (2 steps) and 98 s (8 steps) on 4 vCPUs (AMD EPYC).", "LDA relaxation, 7 runs (spin-polarised): from 12 s (8 atoms, 540 k-points, 2 steps) to 1.8 min (8 atoms, 3,200 k-points, 4 steps) on 16 vCPUs, summing to 6.0 min.", "LDA single point with band energies (4 atoms, 6,400 k-points, bands at 540 k-points, spin-polarised): 6 s on 16 vCPUs (AMD EPYC).", "LDA single point with band energies, 2 runs (4 atoms, 6,400 k-points, spin-polarised): 45 s (bands at 38 k-points) and 55 s (bands at 31 k-points) on 4 vCPUs (Intel Xeon).", "Together these used 3.1 vCPU-hours."]}}